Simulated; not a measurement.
{"formula": "MgBeSi2As4", "space_group": "I-4", "property": "lattice thermal conductivity", "of": {"temperature_K": 600}, "method": {"name": "the phonons' Boltzmann equation with three-phonon, four-phonon and isotope scattering, and wave-like tunnelling between branches, on forces from r²SCAN", "program": "Our DFT code, phono3py 4.13 and FourPhonon 1.3, with our own scripts for the force constants", "known_error": "In our test of r²SCAN near 300 K on 44 crystals that are bonded in three dimensions, it lay typically 13% above single crystals' measured values and 50% above polycrystals', and one in ten was off by a factor of 2."}, "notes": ["Mg and Be are ordered here on sites with like surroundings, over which a real sample may mix them at random. The conductivity is the ordered model's. Scattering by disorder is left out, so the disordered alloy's may be several times lower, above all where it mixes unlike masses.", "The conductivity is a mean over directions, for the perfect lattice as it is at 0 K, whether or not that survives to this temperature.", "The force constants were fitted to the forces in 178 randomly displaced supercells, with Born charges found by perturbation theory in our DFT code with r²SCAN.", "The strongest bonds set the cubic forces' share, which says little of a loosely held atom.", "The carriers' medians are weighted by the heat that each mode carries, and that of the free path needn't be the product of the other two. These medians follow whichever modes still carry the heat, so more scattering can raise them.", "Branches are counted from the lowest at each wavevector.", "The phonons' mesh has 1,210 wavevectors, and a listed mode's share of the heat is that of all its equivalent wavevectors together. The modes nearest Γ also stand for the longer waves that the mesh misses, so their shares, and those of the lowest frequencies, depend on the mesh. The four-phonon rates are sampled at random, so the lifetime and share of a mode that is scattered mostly that way can be far off.", "Tunnelling between branches is in the conductivity, and is left out of the shares of the heat and of the medians.", "The grains' walls are taken to scatter every phonon. The values by axis within one grain have the bulk crystal's tunnelling.", "Wavevectors q are in the reciprocal axes of the conventional cell.", "The remaining notes are on the crystal's structure and ground state.", "The gap in r²SCAN is typically 20 to 30% too narrow, by our tests."], "values": {"conductivity_W_per_m_K": 13, "conductivity_by_axis_W_per_m_K": {"a": 13, "b": 13, "c": 13}, "isotopically_pure_conductivity_W_per_m_K": 13, "conductivity_in_100_nm_grains_W_per_m_K": 6.8, "conductivity_by_axis_within_one_100_nm_grain_W_per_m_K": {"a": 7.0, "b": 7.0, "c": 6.3}, "frequency_below_which_heat_is_carried_in_100_nm_grains_cm-1": {"50%": 82, "90%": 143}, "percent_of_heat_by_the_lowest_three_branches_in_100_nm_grains": 57, "lattice_thermal_diffusivity_mm2_per_s": 6.9, "isochoric_heat_capacity_MJ_per_m3_K": 1.88, "heat_carriers": {"median_free_path_nm": 85, "median_speed_km_per_s": 2.8, "median_lifetime_ps": 26, "percent_of_heat_capacity_that_carries_half_the_heat": 1.3}, "frequency_below_which_heat_is_carried_cm-1": {"50%": 61, "90%": 131}, "percent_of_heat_by_frequency_cm-1": {"0 to 40": 25, "40 to 60": 22, "60 to 80": 20, "80 to 100": 8, "100 to 120": 9, "120 to 140": 10, "140 to 160": 3, "over 160": 3}, "percent_of_heat_by_branch": {"1": 27, "2": 25, "3": 21, "4": 3, "5": 5, "6": 4, "7 to 24": 14}, "modes_that_carry_the_most_heat": [{"branch": 3, "at": "q = (1/11, 0, 0)", "equivalent_wavevectors": 4, "frequency_cm-1": 30, "speed_km_per_s": 5.4, "lifetime_ps": 150, "percent_of_heat": 4.9}, {"branch": 3, "at": "q = (1/11, 0, 1/5)", "equivalent_wavevectors": 8, "frequency_cm-1": 48, "speed_km_per_s": 5.6, "lifetime_ps": 43, "percent_of_heat": 2.8}, {"branch": 1, "at": "q = (1/11, 0, 1/5)", "equivalent_wavevectors": 8, "frequency_cm-1": 22, "speed_km_per_s": 2.7, "lifetime_ps": 180, "percent_of_heat": 2.7}, {"branch": 2, "at": "q = (1/11, 0, 1/5)", "equivalent_wavevectors": 8, "frequency_cm-1": 31, "speed_km_per_s": 3.7, "lifetime_ps": 87, "percent_of_heat": 2.4}, {"branch": 2, "at": "q = (1/11, 1/11, 1/5)", "equivalent_wavevectors": 8, "frequency_cm-1": 31, "speed_km_per_s": 2.9, "lifetime_ps": 130, "percent_of_heat": 2.0}, {"branch": 3, "at": "q = (0, 0, 1/5)", "equivalent_wavevectors": 2, "frequency_cm-1": 33, "speed_km_per_s": 5.4, "lifetime_ps": 100, "percent_of_heat": 1.9}, {"branch": 1, "at": "q = (1/11, 1/11, 0)", "equivalent_wavevectors": 4, "frequency_cm-1": 21, "speed_km_per_s": 2.8, "lifetime_ps": 210, "percent_of_heat": 1.6}, {"branch": 1, "at": "q = (1/11, 1/11, 1/5)", "equivalent_wavevectors": 8, "frequency_cm-1": 29, "speed_km_per_s": 2.8, "lifetime_ps": 110, "percent_of_heat": 1.5}], "heat_capacity_weighted_anharmonic_linewidth_percent_of_frequency": 1.2, "cubic_forces_at_classical_thermal_displacements_percent_of_harmonic": 22, "four_phonon_percent_of_heat_carrying_phonons_scattering": 18, "tunnelling_percent_of_conductivity": 1}, "structure": {"cell": {"a": 5.576, "c": 10.884}, "sites": [["Mg", "2a", 0, 0, 0], ["Be", "2c", 0, 0.5, 0.25], ["Si", "2b", 0, 0, 0.5], ["Si", "2d", 0, 0.5, 0.75], ["As", "8g", 0.2299, 0.2408, 0.3665]], "relaxed_in": "r²SCAN", "starting_structure": "a calculated one from the Open Quantum Materials Database"}, "ground_state": {"method": "r²SCAN", "program": "our DFT code", "energy_above_hull_meV_per_atom": 47, "magnetic_order": "none"}, "repeats": [{"of": "the phonons' Boltzmann equation", "report": ["Lattice thermal conductivity at 600 K: 13.4 W/(m K), as a mean over directions. phono3py solved the phonons' Boltzmann equation with three-phonon and isotope scattering, and FourPhonon's rates of four-phonon scattering. The force constants were fitted to the forces of VASP's r²SCAN in 178 randomly displaced supercells, with Born charges found by perturbation theory in our DFT code with r²SCAN. VASP repeated the displaced supercells, on our DFT code's structure, and its restoring forces differ by 0.3%. The whole fit was made again, to its forces alone.", "It is 13.4 in the plane of a and b, and 13.4 along c.", "The heat capacity is 1.88 MJ/(m³ K). In displacements as large as classical thermal motion's, the cubic forces are 22% of the harmonic ones. The strongest bonds set that figure, which says little of a loosely held atom. Over all the modes, most of which carry little heat, the phonons' widths are on average 1.2% of their frequencies. Four-phonon collisions make 18% of the scattering of those that carry the heat.", "Half of the heat is carried by phonons below 60 cm⁻¹, and nine tenths below 131, in a spectrum that reaches 479 and whose widest gap runs from 228 to 317. Half is carried by free paths of over 93 nm, in modes that hold 1.2% of the heat capacity. Half is carried by phonons that are faster than 2.8 km/s, and half by those that live longer than 28 ps. These medians follow whichever modes still carry the heat, so more scattering can raise them.", "It would be 24% higher without four-phonon scattering, the same with one isotope of each element, and the same by relaxation times. Tunnelling between modes gives 1% of it, or 0.13 W/(m K), which is left out of the shares of the heat above. Our own correction for the longest sound waves, which phono3py's mesh samples poorly, gives 11% of it. In grains of 100 nm, whose walls scatter every phonon, it is 6.91 W/(m K), or 52% as much.", "Any Born charges are our DFT code's, and the same programs solved the Boltzmann equation for both."], "run_times": {"this_calculation": ["phono3py and FourPhonon, phonon Boltzmann transport with three-phonon scattering and randomly sampled four-phonon processes, after a fit of force constants to given forces (8 atoms, 1,210 three-phonon q-points): 2.5 min on 16 vCPUs (Intel Xeon)."]}}], "notes_on_the_results": {"notes": ["The conductivity would be 24% higher without four-phonon scattering, and unchanged in the relaxation-time approximation.", "Our own correction for the longest sound waves, which phono3py's mesh samples poorly, gives 11% of the conductivity.", "By the fitted force constants, the lowest optical mode at Γ is 99 cm⁻¹, moving the atoms mostly perpendicular to c, with 80% of its kinetic energy on As and 12% on Mg; and the lowest mode of the waves that double the cell, at q = (1/2, 1/2, 0), is 73 cm⁻¹, moving the atoms mostly perpendicular to c, with 75% of its kinetic energy on As and 17% on Mg.", "A separate calculation of its harmonic spectrum, by frozen waves, found no imaginary mode at its own wavevectors."]}, "run_times": {"this_property": ["Our DFT code, r²SCAN single point, 48 runs: from 9 s (40 atoms, 9 k-points) to 23 s (40 atoms, 24 k-points) on 16 vCPUs (AMD EPYC), summing to 9.8 min.", "Our DFT code, r²SCAN single point, 134 runs: from 14 s (24 atoms, 9 k-points) to 38 s (40 atoms, 2×2×2 k-mesh) on 4 vCPUs (AMD EPYC), summing to 54 min.", "Our DFT code, r²SCAN DFPT permittivity and Born charges with their ground state (8 atoms, 128 k-points, further k-points of its own for the field's response): 26 s on 16 vCPUs (AMD EPYC).", "phono3py and FourPhonon, phonon Boltzmann transport with three-phonon scattering and randomly sampled four-phonon processes, after a fit of force constants to given forces (8 atoms, 1,210 three-phonon q-points): 2.1 min on 16 vCPUs (AMD EPYC)."]}}